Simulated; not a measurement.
{"formula": "HgCd4Se5", "space_group": "R3m", "property": "relaxed structure and formation energy", "method": {"name": "r²SCAN+rVV10", "program": "dft", "known_error": "On compounds with a large volume per atom in our tests, it missed measured formation enthalpies by 0.06 eV per atom and volumes by 1.7% on average."}, "notes": ["A learned potential took the relaxation's first steps, and DFT finished it. No distortion of lower symmetry was looked for, except any that an order of spins or orbitals brings, so the crystal may be unstable against one.", "The values with spin–orbit coupling rest on a further run, with no atom moved. All the others leave it out.", "The hull is built from a list of measured and predicted phases of these elements, in the same method. Most of those were relaxed by a learned potential and then loosely by DFT, which in a few left the potential's cell as it was.", "A label such as Cd1 counts that element's sites, in the structure's order.", "The formation energy is relative to solid Hg, hcp Cd and trigonal Se.", "Its two gaps alone don't show whether spin–orbit coupling has inverted the bands.", "With spin–orbit coupling a gap in r²SCAN+rVV10 is usually too narrow, unless the bands are inverted, so it needn't be nearer the real one than the gap without."], "caution": "Some of these results are doubtful; see the notes after them.", "values": {"formation_energy_eV_per_atom": -0.625, "energy_above_hull_meV_per_atom": 7, "cohesive_energy_eV_per_atom": 2.58, "band_gap_eV": 0.48, "gap_is_direct": true, "least_direct_gap_eV": 0.48, "density_g_per_cm3": 6.08, "volume_Å3_per_atom": 28.52, "magnetic_order": "none", "formation_energy_with_spin_orbit_eV_per_atom": -0.626, "band_gap_with_spin_orbit_eV": 0.38, "least_direct_gap_with_spin_orbit_eV": 0.38, "dimensions_of_bonding": 3, "is_polar": true, "nearest_neighbours_Å": {"Cd–Se": 2.64, "Hg–Se": 2.66}, "neighbours": {"Hg": "4 Se at 2.66 Å [HgSe₄ tetrahedron]", "Cd1, Cd2, Cd3 and Cd4": "4 Se at 2.64 to 2.65 Å [CdSe₄ tetrahedron]", "Se1": "3 Cd at 2.64 Å and 1 Hg at 2.66 Å", "Se2, Se3 and Se5": "4 Cd at 2.64 to 2.65 Å", "Se4": "1 Cd at 2.64 Å and 3 Hg at 2.66 Å"}, "lowest_mixture_of_other_formulas": [{"formula": "CdSe", "space_group": "P6_3mc", "share_of_atoms": 0.8, "formation_energy_eV_per_atom": -0.726, "structure_is_from": "the Materials Project"}, {"formula": "HgSe", "space_group": "P3_221", "share_of_atoms": 0.2, "formation_energy_eV_per_atom": -0.254, "structure_is_from": "the Materials Project"}], "energy_above_that_mixture_meV_per_atom": 7}, "structure": {"cell": {"a": 4.323, "c": 52.878}, "sites": [["Hg", "3a", 0, 0, 0], ["Cd", "3a", 0, 0, 0.1997], ["Cd", "3a", 0, 0, 0.4], ["Cd", "3a", 0, 0, 0.5995], ["Cd", "3a", 0, 0, 0.7999], ["Se", "3a", 0, 0, 0.0503], ["Se", "3a", 0, 0, 0.2497], ["Se", "3a", 0, 0, 0.45], ["Se", "3a", 0, 0, 0.6494], ["Se", "3a", 0, 0, 0.8499]], "relaxed_in": "r²SCAN+rVV10", "before_relaxation": {"source": "a calculated one from the Alexandria database", "space_group": "R3m", "cell": {"a": 4.391, "c": 53.781}, "sites": [["Hg", "3a", 0, 0, 0], ["Cd", "3a", 0, 0, 0.1996], ["Cd", "3a", 0, 0, 0.4], ["Cd", "3a", 0, 0, 0.5993], ["Cd", "3a", 0, 0, 0.7999], ["Se", "3a", 0, 0, 0.0503], ["Se", "3a", 0, 0, 0.2496], ["Se", "3a", 0, 0, 0.45], ["Se", "3a", 0, 0, 0.6493], ["Se", "3a", 0, 0, 0.8498]]}}, "notes_on_the_results": {"notes": ["With a gap as narrow as this crystal's, r²SCAN+rVV10 can put the wrong valley lowest, as it does in Ge.", "The HgSe in the mixture lies 24 meV per atom below its usual form, which is in space group F-43m (COD 1538962).", "Another structure of this formula, one from the Materials Project in space group P3m1, lies 1 meV per atom above the crystal, which counts as a tie, and has nearly the same volume.", "No moments survive from a start with parallel spins.", "The band gap is direct, at Γ.", "In r²SCAN+rVV10, a gap as narrow as this crystal's is often half the real one, or less."]}, "run_times": {"relaxation_and_ground_state": ["The learned potential PET-MAD, first guess at the structure, which DFT may not use (10 atoms): 7 s on 4 vCPUs (AMD EPYC).", "r²SCAN+rVV10 single point, 4 runs (10 atoms): from 10 s (49 k-points) to 29 s (49 k-points, spin-polarised) on 4 vCPUs (AMD EPYC), summing to 78 s.", "r²SCAN+rVV10 relaxation (10 atoms, 100 k-points, 4 steps): 43 s on 16 vCPUs (Intel Xeon).", "r²SCAN+rVV10 single point with band energies (10 atoms, 100 k-points, bands at 55 k-points): 30 s on 16 vCPUs (AMD EPYC).", "r²SCAN+rVV10 single point with band energies (10 atoms, 100 k-points, bands at 7 k-points): 17 s on 4 vCPUs (AMD EPYC).", "r²SCAN+rVV10+SOC single point with band energies, 2 runs (10 atoms, 49 k-points): 58 s (bands at 7 k-points) and 2.5 min (with a search for the band edges) on 16 vCPUs (AMD EPYC).", "Together these used 81 vCPU-minutes."]}}